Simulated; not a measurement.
{"formula": "RbTlMgBr6", "space_group": "P312", "property": "electric field gradients and quadrupole couplings", "method": {"name": "r²SCAN+rVV10", "program": "dft", "known_error": "In our tests on 74 crystals, 83 quadrupole couplings of various elements lay typically 10% from the measured ones, and within 25% four times in five, though small ones can be far off."}, "notes": ["The gradients are for atoms at rest. Vzz is the tensor's principal value of largest size. A coupling is the size of eQVzz/h, for the isotope's tabulated quadrupole moment Q (Stone, IAEA, INDC(NDS)-0833, 2021).", "Spin–orbit coupling is left out, which can move the gradients at and beside Tl. In our tests it moved some heavy elements' by next to nothing, and Bi's in Bi₂Se₃ by over half.", "We haven't compared a gradient at Tl with measurement, so the known error doesn't cover it.", "The remaining notes are on the crystal's structure and ground state.", "The gap of a halide in r²SCAN+rVV10 is typically 25 to 35% too narrow, by our tests.", "With spin–orbit coupling a gap in r²SCAN+rVV10 is usually too narrow, so it needn't be nearer the real one than the gap without."], "values": {"sites": {"Rb": {"Vzz_1e21_V_per_m2": -2.13, "asymmetry": 0.0, "isotope": "87Rb", "quadrupole_coupling_size_MHz": 6.87, "highest_NQR_line_MHz": 3.44}, "Tl": {"Vzz_1e21_V_per_m2": 0.079, "asymmetry": 0.0}, "Mg": {"Vzz_1e21_V_per_m2": -0.075, "asymmetry": 0.0, "isotope": "25Mg", "quadrupole_coupling_size_MHz": 0.362, "highest_NQR_line_MHz": 0.109}, "Br": {"Vzz_1e21_V_per_m2": 24.3, "asymmetry": 0.72, "Vzz_axis": "towards a neighbouring Tl", "isotope": "79Br", "quadrupole_coupling_size_MHz": 181, "highest_NQR_line_MHz": 98.1}}}, "structure": {"cell": {"a": 6.996, "c": 7.454}, "sites": [["Rb", "1a", 0, 0, 0], ["Tl", "1d", "1/3", "2/3", 0.5], ["Mg", "1f", "2/3", "1/3", 0.5], ["Br", "6l", 0.3755, 0.01, 0.2886]], "relaxed_in": "r²SCAN+rVV10", "starting_structure": "a calculated one from the Alexandria database"}, "ground_state": {"method": "r²SCAN+rVV10", "program": "dft", "energy_above_hull_meV_per_atom": 29, "magnetic_order": "none"}, "notes_on_the_results": {"notes": ["By Löwdin's projections, Br's p orbital along the axis of Vzz holds 1.67 electrons, and the two across it 1.92 each on average. These counts move charge from anions to cations, so they compare only between sites with like neighbours, and to about 0.03 electron. In our tests such counts followed large changes of a gradient, but not always those of about 10%."]}, "run_times": {"this_property": ["r²SCAN+rVV10 single point with electric field gradients (9 atoms, 150 k-points): 30 s on 4 vCPUs (Intel Xeon).", "r²SCAN+rVV10 single point (9 atoms, 150 k-points): 31 s on 4 vCPUs (Intel Xeon).", "Together these used 4.1 vCPU-minutes."]}}